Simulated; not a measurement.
{"guest": "Ge", "face": "tetragonal MoSi₂(110)", "about": "Ge in place of Mo, from the face inwards. That bears on whether it gathers at the face of a growing film of MoSi2, or is buried in it. The face was cut from the crystal with a = 3.22, c = 7.87 Å, with Mo and Si outermost.", "method": "Plane-wave PAW DFT in VASP 6.6.1, with its usual datasets at 450 eV. rev-vdW-DF2 made the structures, from the proposals of the learned potential PET-MAD. RPBE, BEEF-vdW and r²SCAN+rVV10 are single points on those, with all lengths scaled to each one's own lattice. The face is an ideal one, in a small cell with no other defect, and energies are electronic unless they say otherwise. The slab is Mo18Si36, 11.4 Å thick with its lowest 18 atoms held, in a cell of 0.54 nm² by 24.9 Å. Its k-mesh is 3×3 for structures and 5×5 for energies, which are extrapolated from a Gaussian smearing of 0.2 eV, and have a dipole correction. The slab's runs have no spin, and each state was tested for a magnet from one start in rev-vdW-DF2. Against rev-vdW-DF2's, lengths are +0.5% in RPBE, +0.0% in BEEF-vdW, -0.5% in r²SCAN+rVV10. The guest is counted from solid Ge, and the atom that it replaces from solid Mo, which needn't be in equilibrium with this compound.", "search": "One Mo atom was replaced in each of 3 of its planes. At each site, PET-MAD relaxed 32 starts up to 1.5 Å off the site, and DFT the lowest one or two that stayed within 2.4 Å of it and left the other atoms on theirs. Any structure in which whole planes of the film had slid was set aside, even if lower, since these values are for the unfaulted film. The guest may be lower between the atoms, on top of the face, or where a neighbour has filled the site, none of which is sought here, and nor is any barrier.", "known_errors": ["Our check against measurements, mostly quoted ones, had only lone atoms in pure metals, with no halogen and only two on a lattice site. It added the interstitials' zero-point energies. For the deepest H's energy against the enthalpy of solution in the bulk, in 14 cases (H), rev-vdW-DF2 was off by a mean 0.11 eV (24% of their mean size), and by 21% in the changes between them, which met our mark. The first figure is 42% in RPBE, 52% in BEEF-vdW and 23% in r²SCAN+rVV10. For the face's state against the deepest, beside the enthalpy of segregation, in 15 cases (C, S, Si and H), rev-vdW-DF2 was off by a mean 0.29 eV (23% of their mean size), and by 56% in the changes between them, which missed our mark. The first figure is 25% in RPBE, 25% in BEEF-vdW and 30% in r²SCAN+rVV10. Those on a lattice site were off by 0.70 eV (50%) and 0.75 eV (79%), against measurements that we had marked beforehand as weak.", "In random samples, the differences between a case's states and tops moved by a mean 0.01 eV (1% of their mean size) and at most 0.10 eV, in 174 cases, with two more k-points each way in rev-vdW-DF2. Lone atoms' formation energies then moved by a mean 0.01 eV (1% of their mean size) and at most 0.14 eV, in 171 cases. The Bader charges' grid wasn't tested.", "Our DFT code, a second code with its own datasets, differed on the energies between states and tops by a mean 0.02 eV (1% of their mean size) and at most 0.14 eV, in 122 cases, and in r²SCAN+rVV10 by a mean 0.02 eV (1% of their mean size) and at most 0.15 eV, in 122 cases. It didn't repeat the formation energies.", "On lattice sites, a larger slab moved those differences in rev-vdW-DF2 by a mean 0.11 eV (13% of their mean size) and at most 0.53 eV, in 18 cases, and the formation energies by a mean 0.09 eV (5% of their mean size) and at most 0.59 eV, in 20 cases.", "Between the atoms, a larger slab moved those differences in rev-vdW-DF2 by a mean 0.08 eV (4% of their mean size) and at most 0.37 eV, in 9 cases, and the formation energies by a mean 0.05 eV (4% of their mean size) and at most 0.20 eV, in 9 cases.", "With three times the starts, on the same potential, 1 of 119 states and 1 of 15 tops were new or over 0.05 eV lower."], "sites": [{"site_under_the_outermost_atoms_Å": 0.1, "the_guest_lies": "in the site", "formation_energy_eV": {"rev-vdW-DF2": 1.47, "RPBE": 1.64, "BEEF-vdW": 1.69, "r²SCAN+rVV10": 1.94, "range": "0.47 eV, 28% of their mean size", "signs": "agree"}, "energy_over_that_at_4.6_Å_eV": {"rev-vdW-DF2": -3.33, "RPBE": -3.27, "BEEF-vdW": -3.39, "r²SCAN+rVV10": -3.56, "range": "0.29 eV, 9% of their mean size", "signs": "agree"}, "in_rev-vdW-DF2": {"move_off_the_site_Å": 0.3, "height_over_the_clean_face's_outermost_atoms_Å": 0.07, "nearest_neighbours_Å": {"Si": [2.6, 2.6, 2.73, 2.73, 2.74, 2.74, 2.85, 2.85], "Mo": [3.05]}, "bader_charge_e": -0.08, "largest_move_of_a_film_atom_Å": 0.24, "it_and_its_neighbours_Å": "Ge 0.00 0.00 0.07; Si -1.27 -2.27 0.10; Si -2.60 0.04 0.10; Si 1.55 -2.25 0.01; Si -1.17 2.47 0.01; Si -0.43 1.27 -2.32; Si 0.88 -1.01 -2.32; Si 2.84 0.16 0.00; Si 1.57 2.38 0.00; Mo -1.73 -1.00 -2.24"}}, {"site_under_the_outermost_atoms_Å": 2.3, "the_guest_lies": "in the site", "formation_energy_eV": {"rev-vdW-DF2": 3.82, "RPBE": 3.96, "BEEF-vdW": 4.15, "r²SCAN+rVV10": 4.52, "range": "0.70 eV, 17% of their mean size", "signs": "agree"}, "energy_over_that_at_4.6_Å_eV": {"rev-vdW-DF2": -0.98, "RPBE": -0.94, "BEEF-vdW": -0.93, "r²SCAN+rVV10": -0.98, "range": "0.05 eV, 5% of their mean size", "signs": "agree"}, "in_rev-vdW-DF2": {"move_off_the_site_Å": 0.76, "height_over_the_clean_face's_outermost_atoms_Å": -1.55, "nearest_neighbours_Å": {"Si": [2.61, 2.61, 2.74, 2.75, 2.77, 2.77, 2.77, 2.77], "Mo": [2.69, 2.69]}, "bader_charge_e": -0.06, "largest_move_of_a_film_atom_Å": 0.68, "it_and_its_neighbours_Å": "Ge 0.00 0.00 -1.55; Si -0.70 1.21 0.66; Si 0.70 -1.21 0.66; Mo 1.97 1.13 -0.11; Mo -1.97 -1.14 -0.11; Si -1.33 2.31 -2.20; Si 1.33 -2.31 -2.20; Si 1.39 2.29 -2.27; Si -2.67 -0.05 -2.27; Si 2.68 0.05 -2.27; Si -1.38 -2.29 -2.27"}}, {"site_under_the_outermost_atoms_Å": 4.6, "the_guest_lies": "in the site", "formation_energy_eV": {"rev-vdW-DF2": 4.8, "RPBE": 4.9, "BEEF-vdW": 5.08, "r²SCAN+rVV10": 5.5, "range": "0.70 eV, 14% of their mean size", "signs": "agree"}, "in_rev-vdW-DF2": {"move_off_the_site_Å": 0.5, "height_over_the_clean_face's_outermost_atoms_Å": -4.06, "nearest_neighbours_Å": {"Si": [2.55, 2.55, 2.72, 2.72, 2.72, 2.72, 2.72, 2.72, 3.06, 3.06], "Mo": [2.86, 2.86]}, "bader_charge_e": -0.1, "largest_move_of_a_film_atom_Å": 0.35, "it_and_its_neighbours_Å": "Ge 0.00 0.00 -4.06; Si -0.69 1.19 -1.92; Si 0.69 -1.19 -1.92; Si -2.68 -0.05 -4.54; Si -1.38 -2.29 -4.54; Si 2.68 0.05 -4.54; Si 1.38 2.29 -4.54; Si 1.34 -2.33 -4.50; Si -1.34 2.33 -4.50; Mo -1.93 -1.11 -2.28; Mo 1.93 1.11 -2.28; Si 0.63 -1.10 -6.85; Si -0.63 1.10 -6.85"}}], "doubts": ["Some of these results are doubtful; see the notes after them."], "notes_on_the_results": {"doubts": ["The state at 2.3 Å isn't the lowest that was found. A structure with one of the film's atoms moved by over 1.5 Å lies 0.06 eV lower, in rev-vdW-DF2 on the structures' mesh, and such structures weren't sought for themselves."]}, "run_times": ["rev-vdW-DF2 single points on a crystal at several volumes in VASP, 3 runs (1 to 3 atoms): 353 to 756 s each on 16 vCPUs (AMD EPYC).", "RPBE single points on a crystal at several volumes in VASP, 3 runs (1 to 3 atoms): 25 to 72 s each on 16 vCPUs (AMD EPYC).", "BEEF-vdW single points on a crystal at several volumes in VASP, 3 runs (1 to 3 atoms): 414 to 454 s each on 16 vCPUs (AMD EPYC).", "r²SCAN+rVV10 single points on a crystal at several volumes in VASP, 3 runs (1 to 3 atoms): 94 to 568 s each on 16 vCPUs (AMD EPYC).", "a search with the learned potential PET-MAD, 4 runs (54 atoms): 42 to 59 s each on 16 vCPUs (AMD EPYC).", "rev-vdW-DF2 relaxation of a slab in VASP, with the learned potential PET-MAD choosing the steps, 7 runs (54 atoms): 353 to 934 s each on 16 vCPUs (AMD EPYC, Intel Xeon).", "rev-vdW-DF2 single point on a slab in VASP, with Bader's charges by critic2, 5 runs (54 atoms): 414 to 733 s each on 16 vCPUs (AMD EPYC, Intel Xeon).", "RPBE, BEEF-vdW and r²SCAN+rVV10 single points on a slab in VASP, 4 runs (54 atoms): 1,930 to 3,118 s each on 16 vCPUs (AMD EPYC, Intel Xeon).", "rev-vdW-DF2 test for spin in VASP, 4 runs (54 atoms): 1,102 to 6,314 s each on 16 vCPUs (AMD EPYC, Intel Xeon)."]}